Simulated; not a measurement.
{"formula": "La5B3O13", "space_group": "P6_3/m", "property": "Bader charges", "method": {"name": "r²SCAN, with Bader's analysis of the density", "program": "our DFT code", "known_error": "In our tests on over 100 crystals, our DFT code's and VASP's mean charges of an element differed by 0.01 e in the median, and by about 0.3 e at most, in perchlorates, where our DFT code's match a calculation with all the electrons."}, "notes": ["Sites are numbered by element in the order of the structure's list, and are given only where an element's atoms differ by 0.05 e or more.", "A Bader charge is not an oxidation state: in a salt it's usually smaller, and in an alloy it also counts how the atoms share the space.", "Our own script averages the atoms' charges, and gives any maximum of the density on a bond between two like atoms of a non-metal or metalloid to those atoms.", "Electrons between the atoms, as in an electride, count as an atom's unless the density has a maximum there.", "The remaining notes are on the crystal's structure and ground state.", "r²SCAN can give a metal moments that are too large, or that the real one lacks, and can choose the wrong order."], "caution": "The crystal's structure or ground state is in some doubt; see the notes after the results.", "structure": {"cell": {"a": 9.291, "c": 7.167}, "sites": [["La", "4f", "1/3", "2/3", 0.0036], ["La", "6h", 0.2563, 0.0229, 0.25], ["B", "6h", 0.0347, 0.6295, 0.25], ["O", "2a", 0, 0, 0.25], ["O", "6h", 0.1248, 0.5366, 0.25], ["O", "6h", 0.484, 0.3378, 0.25], ["O", "12i", 0.0852, 0.7369, 0.0819]], "relaxed_in": "r²SCAN", "starting_structure": "a calculated one from the Materials Project"}, "values": {"mean_charges_e": {"La": 2.2, "B": 2.42, "O": -1.4}, "charges_of_unlike_sites_e": {"O1": -1.3, "O2": -1.42, "O3": -1.43, "O4": -1.4}, "mean_basin_volumes_Å3": {"La": 17.9, "B": 1.2, "O": 13.5}}, "ground_state": {"method": "r²SCAN", "program": "our DFT code", "energy_above_hull_meV_per_atom": 108, "magnetic_order": "ferromagnetic", "kind_of_order_is_decided_in_this_method": false}, "notes_on_the_results": {"notes": ["The remaining notes are on the crystal's structure and ground state.", "The ground state's Fermi level lies about 0.3 eV below a gap of about 5.1 eV, with 4 holes between them for every 42 atoms. The crystal's carriers and moments are those of holes in its anions' p bands. A functional without exact exchange spreads such holes too far, and so can a hybrid on the same symmetric structure. A real crystal would probably trap them, on single anions or in bonds between two, and not be a magnetic metal."]}, "run_times": {"this_property": ["Our DFT code, r²SCAN single point with Bader charges (42 atoms, 189 k-points, spin-polarised): 2.0 min on 16 vCPUs (Intel Xeon)."]}}